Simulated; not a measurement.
{"formula": "Ba4Ga4SnSe12", "space_group": "P-42_1c", "property": "an insulator's quasiparticle gap, as photoemission measures it", "method": {"name": "G₀W₀, starting from the crystal as relaxed in r²SCAN+rVV10", "program": "dft", "settings": {"start": "HSE06"}, "as_run": ["G₀W₀ from HSE06, by the DFT code, on the structure that r²SCAN+rVV10 relaxed in the DFT code, with the screening's full dependence on frequency and without spin–orbit coupling or phonons."], "by_quantity": ["band gap, least direct gap: G₀W₀ from HSE06"], "in_general": "One step of many-body perturbation theory corrects a starting functional's band edges for screened exchange and correlation. Excitons, phonons and spin–orbit coupling, which usually lower absorption edges, are left out. Started from r²SCAN it averaged 0.1 eV above 24 simple solids' measured gaps, and started from HSE06 0.3, scattering by 0.2. From r²SCAN, shallow filled d levels left gaps too narrow, by 1.4 eV in CuCl and 0.5 in ZnO, probably partly because our basis is incomplete. The DFT code calculates the quasiparticle levels. Our own scripts extrapolate them in plane waves and k-points, interpolate the corrections onto the crystal's denser bands, and for heavy atoms may estimate spin–orbit coupling from its effect in r²SCAN."}, "notes": ["G₀W₀ from HSE06, by the DFT code, on the structure that r²SCAN+rVV10 relaxed in the DFT code, with the screening's full dependence on frequency and without spin–orbit coupling or phonons."], "structure": {"cell": {"a": 13.663, "c": 6.487}, "sites": [["Ba", "8e", 0.0207, 0.3062, 0.4534], ["Ga", "8e", 0.1431, 0.7556, 0.9477], ["Sn", "2a", 0, 0, 0], ["Se", "8e", 0.0138, 0.6417, 0.9559], ["Se", "8e", 0.0919, 0.8947, 0.7422], ["Se", "8e", 0.1961, 0.794, 0.2924]], "relaxed_in": "r²SCAN+rVV10", "starting_structure": "a measured one from the Crystallography Open Database"}, "values": {"band_gap_by_G₀W₀_from_HSE06_in_eV": 3.08, "least_direct_gap_by_G₀W₀_from_HSE06_in_eV": 3.08, "excess_of_the_least_direct_gap_over_the_band_gap_by_G₀W₀_from_HSE06_in_eV": 0}, "notes_on_the_results": {"notes": ["Band gap by G₀W₀: 3.08 eV, direct, at Γ. Other k-points, in another valley or along a flat band, lie so near an edge in energy that whether the gap is direct is too close to tell. Taken at face value, the valence band is 0.04 eV lower at a point near k = (0.33, 0.33, 0.14) than at Γ. Here k is in the reciprocal axes of the conventional cell.", "In HSE06, G₀W₀'s two edge states lie 2.43 eV apart. With bare exact exchange in place of HSE06's exchange and correlation they would lie 8.1 eV apart, so screening takes back 5.0 eV. The quasiparticles' weights Z are 0.79 at the top and 0.81 at the bottom.", "Convergence: 8 k-points, with the screening and the empty bands cut off at 100 eV, give an unconverged 3.09 eV. Extrapolating the mesh, from 3 and 8 points, changes that by +0.01 eV. Extrapolating the basis, by runs with harder PAW files and cutoffs of up to 260 eV on a coarser mesh, from r²SCAN, and by a remainder that is fitted to higher cutoffs in small cells, changes it by −0.01 eV. The numerical error is about ±0.05 eV, mostly from the basis.", "Spin–orbit coupling narrows r²SCAN's gap by 0.13 eV."], "on_the_method": {"caveats": ["The numerical error is about ±0.05 eV, mostly from the basis."], "uncertainty_of_the_calculation": {"band gap": "0.05 eV"}}}, "run_times": {"this_calculation": ["G₀W₀@HSE06 quasiparticle energies with their ground state, 2 runs (42 atoms, 3,048 bands, 100 eV screening cutoff): 4.5 min (3 k-points) and 6.4 min (8 k-points) on 60 vCPUs (AMD EPYC).", "G₀W₀@r²SCAN quasiparticle energies with their ground state (42 atoms, 2 k-points, 3,048 bands, 100 eV screening cutoff): 2.7 min on 16 vCPUs (Intel Xeon).", "G₀W₀@r²SCAN quasiparticle energies with their ground state, 3 runs (42 atoms, 2 k-points): from 2.3 min (3,297 bands, 105 eV screening cutoff) to 25 min (11,867 bands, 260 eV screening cutoff) on 60 vCPUs (AMD EPYC), summing to 33 min.", "r²SCAN+rVV10 single point with band energies (42 atoms, 8 k-points, bands at 2 k-points): 15 s on 16 vCPUs (AMD EPYC).", "r²SCAN single point (42 atoms, 8 k-points): 36 s on 4 vCPUs (AMD EPYC).", "r²SCAN single point (42 atoms, 32 k-points): 31 s on 16 vCPUs (AMD EPYC).", "r²SCAN single point with band energies, 2 runs (42 atoms, 8 k-points): 82 s (bands at 24 k-points) and 1.9 min (bands at 46 k-points) on 16 vCPUs (AMD EPYC).", "r²SCAN single point with band energies (42 atoms, 8 k-points, bands at 1 k-point): 61 s on 4 vCPUs (Intel Xeon).", "r²SCAN+SOC single point with band energies (42 atoms, 8 k-points, with a search for the band edges over many further k-points): 4.3 min on 16 vCPUs (AMD EPYC).", "Together these used 46 vCPU-hours."]}}